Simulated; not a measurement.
{"formula": "Rb6ZrF12", "space_group": "R-3", "property": "band gap", "method": {"name": "HSE06, without phonons or spin–orbit coupling", "program": "dft", "known_error": "In our tests HSE06 and r²SCAN disagreed on which magnets are half-metals, as on Co₂MnSi and Co₂FeSi, and we have no test of one spin's gap against measurement."}, "notes": ["HSE06 exaggerates a metal's splitting of the spins, and can make a half-metal of one that really has no such gap, or no moments.", "The calculation keeps the crystal's symmetry, so it could miss a gap that needs orbitals or charges to order, or atoms to pair.", "The remaining notes are on the crystal's structure and ground state.", "r²SCAN can give a metal moments that are too large, or that the real one lacks, and can choose the wrong order."], "caution": "The crystal's structure or ground state is in some doubt; see the notes after the results.", "values": {"band_gap_eV": 0.0, "gap_of_one_spin_eV": 8.49, "sizes_of_the_largest_moments_within_atomic_spheres_μB": {"F": 0.34}}, "structure": {"cell": {"a": 11.626, "c": 10.828}, "sites": [["Rb", "18f", 0.0681, 0.4773, 0.3173], ["Zr", "3a", 0, 0, 0], ["F", "18f", 0.0427, 0.1616, 0.8971], ["F", "18f", 0.0742, 0.2551, 0.3925]], "relaxed_in": "r²SCAN", "starting_structure": "a calculated one from the Alexandria database"}, "ground_state": {"method": "r²SCAN", "program": "dft", "energy_above_hull_meV_per_atom": 70, "band_gap_eV": 0.0, "magnetic_order": "ferromagnetic", "kind_of_order_is_decided_in_this_method": false}, "notes_on_the_results": {"notes": ["It is a half-metal in HSE06: the majority spin has a gap of 8.49 eV, with the Fermi level about 2.8 eV above the gap's lower edge.", "In r²SCAN it is a half-metal too.", "The remaining notes are on the crystal's structure and ground state.", "The magnetic order is undecided, since the lowest states are too close to rank with confidence.", "The ground state's Fermi level lies less than 0.1 eV above a gap of about 1.1 eV, with 1 electron between them for every 19 atoms, and less than 0.1 eV below a gap of about 5.5 eV, with 2 holes between them for every 19 atoms. The crystal's carriers and moments are those of holes in its anions' p bands. A functional without exact exchange spreads such holes too far, and so can a hybrid on the same symmetric structure. A real crystal would probably trap them, on single anions or in bonds between two, and not be a magnetic metal."]}, "run_times": {"this_property": ["HSE06 single point with band energies (19 atoms, 54 k-points, bands at 7 k-points, spin-polarised): 2.3 min on 16 vCPUs (Intel Xeon)."]}}